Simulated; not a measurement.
{"formula": "Yb2SI2", "space_group": "R-3m", "property": "orbital make-up of the electronic states", "method": {"name": "r²SCAN+rVV10, with Löwdin's projections of the states", "program": "our DFT code", "known_error": "In our tests on 61 crystals, our DFT code and VASP agreed within 0.05 eV on a centre and 1 point on a share nine times in ten, but another choice of orbitals often changes a share by 10 to 60% of itself, and typically moves a centre by 0.1 eV, or by 0.3 for an early metal's d and 0.7 for a metal's p."}, "notes": ["Our DFT code projects the states on free atoms' orbitals, made orthogonal by Löwdin's method, and our own script averages over energy, so counts and shares are approximate.", "A shell's centre is the mean energy of the middle 80% of its filled states, over all its element's atoms, and its marks are the means around their 10% and 90% points. Its count includes its share of the bonds, so a formally empty shell has one too.", "Energies are from the valence-band top, and states are counted down to −12 eV, or −17 for Yb 5d, S 3p and I 5p. A shell may have gaps between its marks, so its centre is a mean and needn't be a level. Weight in a distant band can pull a mark far out, and the centre too.", "The shares of the highest filled and the lowest empty state are means over any states that are degenerate with them. Those within 0.3 eV can differ, since a flatter band nearby can outweigh that state.", "The rest of the states lies in shells that aren't named, such as most elements' outer s, or in no orbital, as between the atoms. Most metals' empty p shells aren't projected on, so their neighbours' counts and shares take in part of that weight.", "The d shell of Yb is wide enough to take in part of the neighbours' states, so its weight in the filled states can be too high.", "These states are calculated without spin–orbit coupling, which would split I 5p and Yb 4f, and could mix or swap the make-up of the band edges.", "The remaining notes are on the crystal's structure and ground state.", "r²SCAN binds trivalent Yb too weakly, by about 0.6 eV for each Yb atom beyond its usual error, and divalent YbCl₂ by 0.4, in our tests against measurement.", "r²SCAN puts ytterbium's filled 4f states too high, so the real gap may be much wider than r²SCAN's.", "With spin–orbit coupling a gap in r²SCAN+rVV10 is usually too narrow, so it needn't be nearer the real one than the gap without."], "structure": {"cell": {"a": 4.136, "c": 30.989}, "sites": [["Yb", "6c", 0, 0, 0.3823], ["S", "3a", 0, 0, 0], ["I", "6c", 0, 0, 0.2224]], "relaxed_in": "r²SCAN+rVV10", "starting_structure": "a calculated one from the Alexandria database"}, "values": {"filled_shells": {"Yb 5d": {"electrons_per_atom": 1.6, "centre_eV": null, "lower_mark_eV": null, "upper_mark_eV": -2.0}, "Yb 4f": {"electrons_per_atom": 13.9, "centre_eV": -0.17, "lower_mark_eV": -0.2, "upper_mark_eV": -0.1}, "S 3p": {"electrons_per_atom": 4.6, "centre_eV": -4.77, "lower_mark_eV": -5.8, "upper_mark_eV": -3.8}, "I 5p": {"electrons_per_atom": 5.2, "centre_eV": -4.04, "lower_mark_eV": -5.3, "upper_mark_eV": -3.2}}, "shares_within_0.3_eV_of_the_valence_band_top_percent": {"Yb 4f": 98, "Yb 5d": 1}, "shares_within_0.3_eV_of_the_conduction_band_bottom_percent": {"Yb 5d": 71, "Yb 4f": 18, "I 5p": 6, "S 3p": 1, "the rest": 4}, "shares_of_the_highest_filled_state_percent": {"Yb 4f": 94, "I 5p": 4, "S 3p": 2}, "shares_of_the_lowest_empty_state_percent": {"Yb 5d": 70, "Yb 4f": 21, "I 5p": 5, "the rest": 4}}, "ground_state": {"method": "r²SCAN+rVV10", "program": "our DFT code", "energy_above_hull_meV_per_atom": 44, "magnetic_order": "none"}, "notes_on_the_results": {"notes": ["Part of Yb 5d lies far down, among the s bands, which pull its lower mark down to −14.3 eV, and can pull its centre too, which comes out at −6.38 eV, so neither is given as a value.", "The remaining notes are on the crystal's structure and ground state.", "Spin–orbit coupling takes the ground state's density of states at the Fermi level from 0.00 to 4.45 per eV per atom."]}, "run_times": {"this_property": ["Our DFT code, r²SCAN+rVV10 single point with density of states (5 atoms, 8×8×8 k-mesh, 16×16×16 k-mesh for the density of states): 25 s on 16 vCPUs (Intel Xeon)."]}}